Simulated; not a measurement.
{"formula": "MgNiIr", "space_group": "Imma", "property": "magnetic ground state among collinear orders", "method": {"name": "r²SCAN", "program": "dft", "known_error": "On metals with no moment on V to Ni or in an f shell in our tests, it told rightly whether a magnet has a net moment or is an antiferromagnet in 4 of 7, gave moments to 7 of 18 that have no magnetic order, and made weak magnets' moments several times too large. Its competing phases and elements may have used any of our builds. Put on one zero, their energies agreed within 0.13 meV per atom in nine of ten, but about one magnetic run in fifty ended in another state."}, "notes": ["The moments are spins alone, and a site's is that within a sphere whose radius is about 0.4 of its atom's shortest bond.", "The polarisation is averaged over about 0.1 eV.", "The values leave out spin–orbit coupling."], "caution": "Some of these results are doubtful; see the notes after them.", "structure": {"cell": {"a": 4.794, "b": 5.112, "c": 7.076}, "sites": [["Mg", "4e", 0, 0.25, 0.6261], ["Ni", "4c", 0.25, 0.25, 0.25], ["Ir", "4a", 0, 0, 0]], "relaxed_in": "r²SCAN", "starting_structure": "a calculated one from the Alexandria database"}, "values": {"magnetic_order": "ferromagnetic", "kind_of_order_is_decided_in_this_method": false, "net_moment_μB_per_formula_unit": 0.06, "magnetisation_T": 0.017, "site_moments_μB": {"Ir": 0.05}, "spin_polarisation_at_fermi_level_percent": 0, "list_of_orders": [{"order": "parallel spins", "energy_meV_per_magnetic_atom": -1.0}, {"order": "no moments", "energy_meV_per_magnetic_atom": 0}]}, "ground_state": {"method": "r²SCAN", "program": "dft", "energy_above_hull_meV_per_atom": 15}, "notes_on_the_results": {"notes": ["By their coarse meshes of k-points, the list's energies can be several meV off.", "The magnetic order is undecided, since the lowest states are too close to rank with confidence. The values are for one of them. DFT often gives a metal weak moments that the real one lacks, so this one's may not be real.", "This is the lowest state found from eight collinear starts. The list's distances and energies, per Ir, are from rougher runs with fewer k-points, on the structure relaxed from parallel spins. With the two compared states relaxed and with the full k-points, the best other state lies 0.3 meV per Ir higher."]}}